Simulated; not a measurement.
{"formula": "Pd3PtB2", "space_group": "Pm", "property": "Bader charges", "method": {"name": "r²SCAN, with Bader's analysis of the density", "program": "our DFT code", "known_error": "In our tests on over 100 crystals, our DFT code's and VASP's mean charges of an element differed by 0.01 e in the median, and by about 0.3 e at most, in perchlorates, where our DFT code's match a calculation with all the electrons."}, "notes": ["Sites are numbered by element in the order of the structure's list, and are given only where an element's atoms differ by 0.05 e or more.", "A Bader charge is not an oxidation state: in a salt it's usually smaller, and in an alloy it also counts how the atoms share the space.", "Our own script averages the atoms' charges, and gives any maximum of the density on a bond between two like atoms of a non-metal or metalloid to those atoms.", "Electrons between the atoms, as in an electride, count as an atom's unless the density has a maximum there.", "The values leave out spin–orbit coupling."], "values": {"mean_charges_e": {"Pd": -0.05, "Pt": -0.43, "B": 0.29}, "charges_of_unlike_sites_e": {"B1": 0.31, "B2": 0.26}, "mean_basin_volumes_Å3": {"Pd": 15.5, "Pt": 17.9, "B": 6.3}}, "structure": {"cell": {"a": 4.638, "b": 3.181, "c": 5.214, "beta": 91.02}, "sites": [["Pd", "1a", 0, 0, 0], ["Pd", "1a", 0.4884, 0, 0.6857], ["Pd", "1b", 0.4956, 0.5, 0.1824], ["Pt", "1b", 0.988, 0.5, 0.4987], ["B", "1a", 0.7527, 0, 0.3459], ["B", "1b", 0.2406, 0.5, 0.8383]], "relaxed_in": "r²SCAN", "starting_structure": "a calculated one from the Open Quantum Materials Database"}, "ground_state": {"method": "r²SCAN", "program": "our DFT code", "energy_above_hull_meV_per_atom": 0, "magnetic_order": "none"}, "run_times": {"this_property": ["Our DFT code, r²SCAN single point with Bader charges (6 atoms, 1,120 k-points): 47 s on 4 vCPUs (AMD EPYC)."]}}